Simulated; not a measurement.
{"material": "YIr₂ on InAs(001)", "family": "metallic compounds on III–V and II–VI semiconductors", "design": {"semiconductor": "InAs", "face": "(001)", "contact": "YIr2"}, "name": "YIr₂ on InAs(001)", "semiconductor": "InAs", "semiconductor_face": "(001)", "contact": "YIr2", "contact_structure": "relaxed from COD 2310885", "contact_space_group": "Fd-3m", "spin": "none, so any magnetic order is left out", "terminating_element": null, "segregated_element": null, "method": "Periodic cells of alternating semiconductor and contact, each with two interfaces and its own orientation of the contact, which takes the strain. The learned potential PET-MAD chose each cell's endings and arrangement. Our DFT code then relaxed all but the semiconductor's middle in r²SCAN (PAW, 480 eV). A barrier joins r²SCAN's Fermi level to the bulk's HSE06 band edges through the electrostatic potential in that middle, with spin–orbit coupling in the valence edge. It and the interface energy are means of the cell's two interfaces. The interface energy is against the bulk semiconductor and the strained contact, whose strain energy is the learned potential's, at the chemical potentials given, which are in the middle of any range that is left free, and against the pure element for any added atoms. That with no reservoir has each cell at the potentials that favour it least, of those that the two crystals allow. A relaxation has settled once its forces are under 0.12 eV/Å and the next step promises under 0.03 eV, or once they are under 0.35 eV/Å and two steps have gained under 0.03 eV.", "check_against_measurements": {"summary": "This method failed its comparison with measurements on such contacts. Against 47 published barriers of cleanly laid contacts on III–V crystals, nearly all pure metals and two on an antimony-covered face, it was 0.30 eV off (root mean square), and 0.19 eV too low on average. The difference between two contacts on one crystal was 0.22 eV off, which is worse than the 0.17 eV of predicting none, though the difference between two semiconductors under one metal did beat that. These compounds, the ordered alloys and interface energies are unchecked. So these values are this method's, and aren't known to be a real contact's.", "properties": {}}, "notes": ["arsenic's chemical potential is against its layers as r²SCAN relaxed them, which lie much further apart than in grey arsenic", "every interface is clean and at 0 K; the search lets the outer 3 to 4 Å of each crystal mix, which for a reactive metal can take up most or all of the contact, as that may be only 11 Å thick", "the search is short and can miss the lowest arrangement, and the barriers have no image lowering or band bending", "the k-mesh is shifted to leave out the zone's centre, so states at a band's very edge aren't sampled; a negative barrier means that the Fermi level lies in the band, and its size is rough", "VASP supplied the band edges' small steps from the k-mesh to the true extrema, and the spin–orbit shift"], "caution": "Some of these results are doubtful; see the notes after them.", "electron_barrier_eV": -0.57, "hole_barrier_eV": 0.82, "hse06_band_gap_eV": 0.25, "interface_energy_J_per_m2": 0.32, "interface_energy_with_no_reservoir_J_per_m2": 1.13, "values_are": "means over the cells", "cells_without_a_result": 0, "barrier_standard_error_eV": 0.1, "barrier_standard_error_is": "from the 0.14 eV by which such a contact's cells usually scatter", "chemical_potentials_against_the_elements_eV": {"In": -0.39, "As": -0.39, "Y": -1.33, "Ir": -0.66}, "cells": [{"contact_face": "(110)", "contact_strains_percent": [-0.8, -6.5], "area_angstrom2": 111.9, "formula": "As55In48Ir51Y31", "electron_barrier_eV": -0.52, "hole_barrier_eV": 0.77, "interface_energy_J_per_m2": 0.35, "rough_electron_barriers_at_the_semiconductors_upper_and_lower_faces_from_the_field_in_its_middle_eV": [-0.43, -0.61], "k_mesh": [4, 2, 1], "largest_force_eV_per_angstrom": 0.066, "relaxation_settled": true, "thickest_mixed_layer_angstrom": 2.6, "contact_atoms": 82, "contact_atoms_over_3.6_angstrom_from_the_semiconductors": 44, "structure_from_the_learned_potential": {"lattice_angstrom": [[8.638, 0.0, 0.0], [0.0, 12.957, 0.0], [2.473, -4.723, 38.735]], "species": ["Y", "Y", "Y", "Y", "Ir", "Y", "Ir", "Ir", "Ir", "Y", "Ir", "Ir", "Ir", "Ir", "Ir", "Ir", "Ir", "Ir", "Y", "Ir", "Ir", "As", "Y", "Y", "Y", "Y", "Ir", "Ir", "Y", "As", "As", "As", "As", "As", "Y", "In", "In", "In", "In", "In", "In", "As", "As", "As", "As", "As", "As", "In", "In", "In", "In", "In", "In", "As", "As", "As", "As", "As", "As", "In", "In", "In", "In", "In", "In", "As", "As", "As", "As", "As", "As", "In", "In", "In", "In", "In", "In", "As", "As", "As", "As", "As", "As", "In", "In", "In", "In", "In", "In", "As", "As", "As", "As", "As", "As", "In", "In", "In", "In", "In", "In", "As", "As", "As", "As", "As", "As", "In", "In", "In", "In", "In", "In", "As", "As", "As", "As", "As", "As", "In", "In", "In", "In", "In", "In", "As", "As", "As", "As", "As", "As", "Ir", "Ir", "Ir", "Y", "Ir", "Y", "Ir", "Y", "Y", "Y", "Y", "As", "Ir", "Ir", "Ir", "Ir", "Ir", "Ir", "Ir", "Ir", "Ir", "Ir", "Ir", "Ir", "Y", "Y", "Y", "Y", "Y", "Y", "Ir", "Ir", "Ir", "Ir", "Ir", "Ir", "Ir", "Ir", "Ir", "Ir", "Ir", "Ir", "Y", "Y", "Y", "Y", "Y", "Y", "Ir", "Ir", "Ir", "Ir", "Ir", "Ir"], "cartesian_positions_angstrom": [[5.486, 12.906, -17.707], [8.331, 5.324, -17.649], [8.334, 8.583, -17.659], [2.576, 1.052, -17.637], [2.585, 9.121, -17.636], [2.637, 4.258, -17.588], [8.351, 0.504, -17.549], [4.034, 6.974, -17.523], [5.462, 4.783, -17.463], [5.376, 9.6, -17.519], [1.102, 11.282, -17.504], [6.937, 2.656, -17.369], [1.759, 6.886, -16.384], [3.368, 11.413, -16.33], [6.298, 7.021, -16.285], [0.614, 2.634, -16.217], [7.477, 11.314, -16.212], [4.672, 2.622, -16.126], [1.4, 9.545, -15.064], [1.267, 4.767, -14.959], [7.064, 9.154, -14.944], [4.038, 0.377, -14.918], [6.783, 0.956, -14.859], [3.991, 5.618, -14.854], [7.063, 4.434, -14.82], [1.199, 12.902, -14.776], [8.427, 6.919, -14.693], [2.599, 2.457, -14.299], [4.817, 10.553, -14.164], [6.118, 7.166, -13.588], [7.633, 11.285, -13.561], [4.849, 3.121, -13.555], [2.017, 7.165, -13.535], [0.155, 2.504, -13.469], [8.375, 8.72, -12.265], [2.633, 10.786, -11.802], [2.35, 2.13, -11.674], [6.607, 2.093, -11.604], [7.14, 6.222, -11.14], [5.712, 10.865, -11.194], [1.463, 6.336, -11.065], [2.212, 12.915, -10.155], [2.055, 8.744, -10.001], [2.168, 4.127, -9.931], [6.531, 8.616, -9.901], [6.443, 4.1, -9.883], [6.476, 0.061, -9.922], [0.086, -0.012, -8.502], [4.262, 0.064, -8.424], [4.244, 8.656, -8.434], [0.006, 4.194, -8.351], [4.277, 4.32, -8.361], [8.651, 8.692, -8.275], [4.307, 2.171, -6.863], [4.314, 6.503, -6.905], [4.313, 10.826, -6.923], [0.012, 2.062, -6.864], [0.005, 6.43, -6.909], [0.009, 10.872, -6.863], [6.478, 10.797, -5.344], [6.478, 2.16, -5.344], [6.478, 6.478, -5.344], [2.16, 10.797, -5.344], [2.16, 2.16, -5.344], [2.16, 6.478, -5.344], [6.478, 0.0, -3.818], [6.478, 4.319, -3.818], [6.478, 8.638, -3.818], [2.16, 0.0, -3.818], [2.16, 4.319, -3.818], [2.16, 8.638, -3.818], [0.0, 8.638, -2.29], [0.0, 0.0, -2.29], [0.0, 4.319, -2.29], [4.319, 8.638, -2.29], [4.319, 0.0, -2.29], [4.319, 4.319, -2.29], [0.0, 10.797, -0.764], [0.0, 2.16, -0.764], [0.0, 6.478, -0.764], [4.319, 10.797, -0.764], [4.319, 2.16, -0.764], [4.319, 6.478, -0.764], [2.16, 6.478, 0.764], [2.16, 10.797, 0.764], [2.16, 2.16, 0.764], [6.478, 6.478, 0.764], [6.478, 10.797, 0.764], [6.478, 2.16, 0.764], [2.16, 8.638, 2.29], [2.16, 0.0, 2.29], [2.16, 4.319, 2.29], [6.478, 8.638, 2.29], [6.478, 0.0, 2.29], [6.478, 4.319, 2.29], [4.319, 4.319, 3.818], [4.319, 8.638, 3.818], [4.319, 0.0, 3.818], [0.0, 4.319, 3.818], [0.0, 8.638, 3.818], [0.0, 0.0, 3.818], [4.319, 6.478, 5.344], [4.319, 10.797, 5.344], [4.319, 2.16, 5.344], [0.0, 6.478, 5.344], [0.0, 10.797, 5.344], [0.0, 2.16, 5.344], [6.474, 2.148, 6.805], [6.469, 6.443, 6.788], [6.488, 10.819, 6.799], [2.161, 2.17, 6.916], [2.167, 6.563, 6.92], [2.155, 10.726, 6.906], [6.52, 8.622, 8.247], [6.564, 4.296, 8.315], [6.336, 0.009, 8.345], [2.113, 4.375, 8.477], [2.204, 12.905, 8.468], [2.185, 8.659, 8.615], [8.531, 12.88, 9.718], [4.416, 4.468, 9.761], [4.594, 9.068, 9.951], [8.433, 8.307, 10.006], [8.577, 4.604, 10.022], [4.325, 12.667, 10.1], [8.533, 2.05, 11.46], [7.512, 10.804, 11.494], [4.338, 2.307, 11.536], [5.66, 6.518, 11.556], [1.85, 6.906, 11.703], [2.682, 10.874, 11.804], [8.075, 6.36, 12.043], [5.098, 10.802, 12.081], [2.12, 2.389, 12.692], [6.325, 0.486, 12.847], [3.546, 0.091, 12.899], [6.555, 3.823, 12.902], [6.618, 8.644, 12.913], [3.55, 4.895, 12.93], [0.773, 12.633, 12.966], [0.71, 9.176, 13.028], [3.818, 8.299, 13.035], [0.715, 4.454, 13.177], [5.936, 6.447, 14.143], [7.081, 10.9, 14.185], [1.37, 6.544, 14.268], [3.048, 10.848, 14.294], [4.236, 2.224, 14.278], [0.023, 2.304, 14.307], [3.66, 6.568, 15.456], [0.747, 10.883, 15.471], [6.449, 2.2, 15.557], [7.947, 0.093, 15.534], [5.055, 4.384, 15.598], [2.19, 8.702, 15.65], [7.948, 8.168, 15.655], [2.17, 0.612, 15.651], [5.063, 12.49, 15.66], [5.089, 9.264, 15.714], [2.192, 3.843, 15.722], [7.898, 4.939, 15.754], [4.311, 2.224, 16.967], [7.244, 10.898, 16.966], [1.51, 6.528, 17.01], [-0.013, 2.239, 16.986], [2.862, 10.858, 17.029], [5.764, 6.57, 16.947], [2.161, 2.224, 18.385], [5.072, 10.885, 18.415], [7.936, 6.558, 18.384], [0.717, 4.388, 18.436], [3.615, 0.067, 18.376], [6.51, 8.728, 18.364], [6.486, 3.828, 18.391], [0.728, 12.478, 18.376], [3.605, 8.165, 18.396], [3.609, 4.945, 18.371], [6.491, 0.624, 18.39], [0.746, 9.281, 18.371], [-0.013, 2.178, 19.75], [2.871, 10.881, 19.795], [5.688, 6.532, 19.659], [4.36, 2.235, 19.72], [7.283, 10.877, 19.793], [1.442, 6.562, 19.788]]}, "structure_relaxed_in_r2scan": {"lattice_angstrom": [[8.638, 0.0, 0.0], [0.0, 12.957, 0.0], [2.486, -4.711, 38.812]], "species": ["Y", "Y", "Y", "Y", "Ir", "Y", "Ir", "Ir", "Ir", "Y", "Ir", "Ir", "Ir", "Ir", "Ir", "Ir", "Ir", "Ir", "Y", "Ir", "Ir", "As", "Y", "Y", "Y", "Y", "Ir", "Ir", "Y", "As", "As", "As", "As", "As", "Y", "In", "In", "In", "In", "In", "In", "As", "As", "As", "As", "As", "As", "In", "In", "In", "In", "In", "In", "As", "As", "As", "As", "As", "As", "In", "In", "In", "In", "In", "In", "As", "As", "As", "As", "As", "As", "In", "In", "In", "In", "In", "In", "As", "As", "As", "As", "As", "As", "In", "In", "In", "In", "In", "In", "As", "As", "As", "As", "As", "As", "In", "In", "In", "In", "In", "In", "As", "As", "As", "As", "As", "As", "In", "In", "In", "In", "In", "In", "As", "As", "As", "As", "As", "As", "In", "In", "In", "In", "In", "In", "As", "As", "As", "As", "As", "As", "Ir", "Ir", "Ir", "Y", "Ir", "Y", "Ir", "Y", "Y", "Y", "Y", "As", "Ir", "Ir", "Ir", "Ir", "Ir", "Ir", "Ir", "Ir", "Ir", "Ir", "Ir", "Ir", "Y", "Y", "Y", "Y", "Y", "Y", "Ir", "Ir", "Ir", "Ir", "Ir", "Ir", "Ir", "Ir", "Ir", "Ir", "Ir", "Ir", "Y", "Y", "Y", "Y", "Y", "Y", "Ir", "Ir", "Ir", "Ir", "Ir", "Ir"], "cartesian_positions_angstrom": [[5.468, 12.894, -17.734], [8.328, 5.302, -17.686], [8.314, 8.561, -17.676], [2.565, 1.046, -17.67], [2.563, 9.117, -17.672], [2.64, 4.231, -17.622], [8.327, 0.488, -17.641], [4.026, 6.932, -17.582], [5.458, 4.767, -17.459], [5.357, 9.571, -17.524], [1.111, 11.28, -17.497], [6.928, 2.642, -17.379], [1.76, 6.878, -16.44], [3.383, 11.389, -16.364], [6.312, 6.999, -16.338], [0.614, 2.615, -16.27], [7.467, 11.294, -16.285], [4.656, 2.56, -16.174], [1.434, 9.484, -15.06], [1.287, 4.768, -14.994], [7.062, 9.163, -14.964], [4.012, 0.384, -14.906], [6.786, 0.934, -14.905], [3.974, 5.576, -14.847], [7.096, 4.42, -14.807], [1.196, 12.887, -14.827], [8.438, 6.902, -14.673], [2.574, 2.499, -14.324], [4.878, 10.68, -14.134], [6.117, 7.157, -13.654], [7.696, 11.298, -13.575], [4.852, 3.118, -13.543], [2.026, 7.141, -13.514], [0.136, 2.448, -13.487], [8.308, 8.685, -12.308], [2.613, 10.756, -11.845], [2.329, 2.156, -11.702], [6.601, 2.094, -11.628], [7.098, 6.206, -11.166], [5.743, 10.904, -11.205], [1.45, 6.359, -11.058], [2.221, 12.914, -10.16], [2.086, 8.757, -9.968], [2.155, 4.146, -9.917], [6.522, 8.647, -9.891], [6.455, 4.094, -9.854], [6.476, 0.076, -9.881], [0.106, -0.005, -8.521], [4.255, 0.072, -8.426], [4.265, 8.655, -8.436], [0.002, 4.205, -8.34], [4.28, 4.327, -8.374], [8.655, 8.726, -8.307], [4.306, 2.178, -6.846], [4.316, 6.504, -6.89], [4.315, 10.829, -6.905], [0.013, 2.066, -6.849], [0.006, 6.459, -6.902], [0.006, 10.886, -6.849], [6.478, 10.797, -5.344], [6.478, 2.16, -5.344], [6.478, 6.478, -5.344], [2.16, 10.797, -5.344], [2.16, 2.16, -5.344], [2.16, 6.478, -5.344], [6.478, 0.0, -3.818], [6.478, 4.319, -3.818], [6.478, 8.638, -3.818], [2.16, 0.0, -3.818], [2.16, 4.319, -3.818], [2.16, 8.638, -3.818], [0.0, 8.638, -2.29], [0.0, 0.0, -2.29], [0.0, 4.319, -2.29], [4.319, 8.638, -2.29], [4.319, 0.0, -2.29], [4.319, 4.319, -2.29], [0.0, 10.797, -0.764], [0.0, 2.16, -0.764], [0.0, 6.478, -0.764], [4.319, 10.797, -0.764], [4.319, 2.16, -0.764], [4.319, 6.478, -0.764], [2.16, 6.478, 0.764], [2.16, 10.797, 0.764], [2.16, 2.16, 0.764], [6.478, 6.478, 0.764], [6.478, 10.797, 0.764], [6.478, 2.16, 0.764], [2.16, 8.638, 2.29], [2.16, 0.0, 2.29], [2.16, 4.319, 2.29], [6.478, 8.638, 2.29], [6.478, 0.0, 2.29], [6.478, 4.319, 2.29], [4.319, 4.319, 3.818], [4.319, 8.638, 3.818], [4.319, 0.0, 3.818], [0.0, 4.319, 3.818], [0.0, 8.638, 3.818], [0.0, 0.0, 3.818], [4.319, 6.478, 5.344], [4.319, 10.797, 5.344], [4.319, 2.16, 5.344], [0.0, 6.478, 5.344], [0.0, 10.797, 5.344], [0.0, 2.16, 5.344], [6.475, 2.173, 6.818], [6.469, 6.431, 6.821], [6.487, 10.807, 6.824], [2.161, 2.159, 6.931], [2.164, 6.554, 6.931], [2.152, 10.72, 6.912], [6.486, 8.615, 8.27], [6.547, 4.291, 8.346], [6.354, 0.023, 8.312], [2.098, 4.356, 8.464], [2.232, 12.903, 8.455], [2.155, 8.653, 8.582], [8.543, 12.863, 9.716], [4.382, 4.467, 9.819], [4.533, 9.003, 9.986], [8.416, 8.296, 10.028], [8.584, 4.567, 10.077], [4.378, 12.662, 10.1], [8.53, 2.024, 11.465], [7.569, 10.83, 11.486], [4.361, 2.293, 11.619], [5.686, 6.497, 11.637], [1.911, 6.907, 11.699], [2.713, 10.848, 11.811], [8.11, 6.369, 12.065], [5.146, 10.798, 12.077], [2.112, 2.411, 12.7], [6.343, 0.456, 12.852], [3.564, 0.098, 12.777], [6.564, 3.833, 12.927], [6.627, 8.664, 12.939], [3.57, 4.92, 12.98], [0.802, 12.641, 12.957], [0.704, 9.149, 13.026], [3.858, 8.32, 13.074], [0.737, 4.459, 13.173], [5.952, 6.465, 14.24], [7.05, 10.893, 14.278], [1.412, 6.534, 14.31], [3.033, 10.88, 14.322], [4.254, 2.217, 14.311], [0.027, 2.356, 14.356], [3.687, 6.604, 15.509], [0.738, 10.878, 15.481], [6.454, 2.192, 15.573], [7.954, 0.103, 15.536], [5.069, 4.378, 15.641], [2.203, 8.717, 15.665], [7.942, 8.17, 15.676], [2.183, 0.621, 15.648], [5.038, 12.478, 15.671], [5.097, 9.294, 15.768], [2.196, 3.838, 15.739], [7.931, 4.953, 15.781], [4.326, 2.224, 17.023], [7.267, 10.937, 17.038], [1.493, 6.534, 17.047], [-0.026, 2.213, 17.046], [2.852, 10.851, 17.083], [5.785, 6.574, 17.011], [2.167, 2.233, 18.408], [5.072, 10.89, 18.46], [7.947, 6.566, 18.468], [0.722, 4.376, 18.475], [3.62, 0.077, 18.435], [6.515, 8.742, 18.4], [6.492, 3.84, 18.428], [0.736, 12.487, 18.4], [3.601, 8.168, 18.426], [3.607, 4.946, 18.394], [6.485, 0.614, 18.407], [0.744, 9.263, 18.388], [-0.029, 2.158, 19.764], [2.849, 10.867, 19.788], [5.677, 6.517, 19.686], [4.363, 2.262, 19.734], [7.308, 10.901, 19.812], [1.468, 6.54, 19.83]]}}, {"contact_face": "(111)", "contact_strains_percent": [-2.8, -6.5], "area_angstrom2": 111.9, "formula": "As54In47Ir65Y40", "electron_barrier_eV": -0.62, "hole_barrier_eV": 0.87, "interface_energy_J_per_m2": 0.29, "rough_electron_barriers_at_the_semiconductors_upper_and_lower_faces_from_the_field_in_its_middle_eV": [-0.51, -0.74], "k_mesh": [4, 2, 1], "largest_force_eV_per_angstrom": 0.097, "relaxation_settled": true, "thickest_mixed_layer_angstrom": 0.4, "contact_atoms": 105, "contact_atoms_over_3.6_angstrom_from_the_semiconductors": 75, "structure_from_the_learned_potential": {"lattice_angstrom": [[-8.638, 0.0, 0.0], [-4.319, -12.957, 0.0], [5.315, 3.346, 42.441]], "species": ["Ir", "Ir", "Ir", "Ir", "Ir", "Ir", "Ir", "Ir", "Ir", "Ir", "Ir", "Ir", "Ir", "Ir", "Ir", "Y", "Y", "Y", "Y", "Y", "Ir", "Ir", "Ir", "Ir", "Ir", "Y", "Y", "Y", "Y", "As", "As", "As", "As", "Y", "As", "As", "In", "In", "In", "In", "In", "In", "As", "As", "As", "As", "As", "As", "In", "In", "In", "In", "In", "In", "As", "As", "As", "As", "As", "As", "In", "In", "In", "In", "In", "In", "As", "As", "As", "As", "As", "As", "In", "In", "In", "In", "In", "In", "As", "As", "As", "As", "As", "As", "In", "In", "In", "In", "In", "In", "As", "As", "As", "As", "As", "As", "In", "In", "In", "In", "In", "In", "As", "As", "As", "As", "As", "As", "In", "In", "In", "In", "In", "In", "As", "As", "As", "As", "As", "As", "In", "In", "In", "In", "In", "Y", "As", "As", "As", "As", "Y", "As", "As", "Y", "Y", "Y", "Ir", "Ir", "Ir", "Ir", "Ir", "Y", "Y", "Y", "Y", "Y", "Ir", "Ir", "Ir", "Ir", "Ir", "Ir", "Ir", "Ir", "Ir", "Ir", "Ir", "Ir", "Ir", "Ir", "Ir", "Y", "Y", "Y", "Y", "Y", "Ir", "Ir", "Ir", "Ir", "Ir", "Y", "Y", "Y", "Y", "Y", "Ir", "Ir", "Ir", "Ir", "Ir", "Ir", "Ir", "Ir", "Ir", "Ir", "Ir", "Ir", "Ir", "Ir", "Ir", "Y", "Y", "Y", "Y", "Y", "Ir", "Ir", "Ir", "Ir", "Ir", "Y", "Y", "Y", "Y", "Y"], "cartesian_positions_angstrom": [[-9.827, -6.37, -17.708], [-9.863, -9.031, -17.676], [-5.548, -1.263, -17.558], [-9.85, -11.593, -17.596], [-5.584, -6.45, -17.583], [-5.524, -3.855, -17.505], [-5.554, -8.988, -17.544], [-5.49, -11.599, -17.474], [-9.831, -3.831, -17.474], [-1.179, -1.197, -17.411], [-3.346, -7.681, -17.443], [-3.356, -2.544, -17.307], [-7.679, -10.31, -17.316], [-7.671, -5.13, -17.145], [-11.939, -12.857, -17.077], [-11.962, -10.145, -15.887], [-7.73, -12.856, -15.838], [-7.683, -2.483, -15.8], [-8.052, -7.686, -15.863], [-3.277, -5.348, -15.803], [-4.907, -7.672, -15.282], [-4.905, -2.566, -15.215], [-9.232, -10.361, -15.189], [-9.229, -5.04, -15.026], [-4.853, -12.75, -14.967], [-2.033, -2.554, -14.697], [-6.332, -10.09, -14.664], [-6.291, -5.121, -14.506], [-10.645, -12.811, -14.145], [-8.59, -1.577, -13.118], [-8.494, -6.688, -13.161], [-4.152, -11.017, -13.091], [-4.28, -6.759, -13.085], [-10.64, -8.599, -13.091], [-4.376, -1.8, -12.995], [-8.741, -10.928, -12.872], [-2.059, -5.136, -12.647], [-6.513, -2.141, -11.419], [-6.383, -10.798, -11.403], [-2.109, -1.909, -11.365], [-6.417, -6.566, -11.408], [-10.822, -11.015, -11.004], [-10.827, -8.533, -10.149], [-2.138, -4.245, -10.128], [-6.498, -4.343, -10.014], [-6.476, -8.666, -9.892], [-6.484, -12.832, -9.791], [-6.491, -0.208, -9.655], [-4.289, -4.331, -8.505], [-8.74, -8.643, -8.477], [-8.676, -4.363, -8.47], [-4.243, -8.608, -8.449], [-8.607, -12.96, -8.225], [-4.369, -12.965, -8.212], [-8.651, -6.5, -6.925], [-8.653, -2.242, -6.873], [-4.305, -6.457, -6.926], [-4.301, -2.233, -6.88], [-8.645, -10.743, -6.867], [-4.311, -10.736, -6.868], [-6.478, -10.797, -5.344], [-6.478, -6.478, -5.344], [-10.797, -10.797, -5.344], [-2.16, -6.478, -5.344], [-2.16, -2.16, -5.344], [-6.478, -2.16, -5.344], [-6.478, -8.638, -3.818], [-6.478, -4.319, -3.818], [-10.797, -8.638, -3.818], [-2.16, -4.319, -3.818], [-2.16, 0.0, -3.818], [-6.478, 0.0, -3.818], [0.0, 0.0, -2.29], [-4.319, -8.638, -2.29], [-4.319, 0.0, -2.29], [-8.638, -8.638, -2.29], [-8.638, -4.319, -2.29], [-4.319, -4.319, -2.29], [-4.319, -10.797, -0.764], [-4.319, -6.478, -0.764], [-8.638, -10.797, -0.764], [-8.638, -6.478, -0.764], [-8.638, -2.16, -0.764], [-4.319, -2.16, -0.764], [-6.478, -2.16, 0.764], [-10.797, -10.797, 0.764], [-2.16, -2.16, 0.764], [-6.478, -10.797, 0.764], [-6.478, -6.478, 0.764], [-10.797, -6.478, 0.764], [-6.478, 0.0, 2.29], [-10.797, -8.638, 2.29], [-2.16, 0.0, 2.29], [-6.478, -8.638, 2.29], [-6.478, -4.319, 2.29], [-2.16, -4.319, 2.29], [-4.319, -4.319, 3.818], [-4.319, 0.0, 3.818], [-8.638, -4.319, 3.818], [0.0, 0.0, 3.818], [-4.319, -8.638, 3.818], [-8.638, -8.638, 3.818], [-4.319, -2.16, 5.344], [-8.638, -10.797, 5.344], [-8.638, -2.16, 5.344], [-4.319, -10.797, 5.344], [-4.319, -6.478, 5.344], [-8.638, -6.478, 5.344], [-2.161, -6.572, 6.817], [-2.148, -2.053, 6.889], [-6.485, -6.559, 6.788], [-6.49, -2.054, 6.854], [-10.8, -10.761, 6.902], [-6.467, -10.864, 6.894], [-2.256, -4.354, 8.214], [-6.501, -4.34, 8.205], [-6.827, -8.657, 8.358], [-10.53, -8.618, 8.492], [-10.856, -12.906, 8.535], [-6.198, -12.94, 8.61], [-4.38, -8.584, 9.137], [-8.686, -4.485, 9.569], [-8.548, -12.901, 9.779], [-4.411, -4.387, 9.729], [-12.688, -12.937, 10.542], [-6.913, -8.397, 11.248], [-4.307, -2.216, 11.266], [-4.529, -6.597, 11.294], [-8.869, -10.631, 11.385], [-4.566, -10.352, 11.468], [-10.84, -8.569, 11.48], [-8.876, -2.748, 11.517], [-8.723, -6.185, 11.596], [-2.397, -4.492, 12.41], [-6.722, -12.09, 12.767], [-6.633, -1.791, 12.952], [-12.568, -12.184, 13.335], [-8.233, -4.369, 13.49], [-3.59, -6.985, 13.541], [-8.039, -9.579, 13.546], [-3.859, -1.879, 13.587], [-5.477, -4.882, 13.907], [-9.785, -11.756, 14.029], [-5.016, -9.433, 14.156], [-9.351, -7.051, 14.202], [-0.996, -1.826, 14.15], [-7.362, -0.489, 15.548], [-7.327, -3.055, 15.614], [-3.099, -0.408, 15.586], [-3.001, -5.619, 15.659], [-7.315, -10.861, 15.688], [-3.093, -3.124, 15.704], [-7.262, -8.253, 15.736], [-2.947, -8.256, 15.806], [-7.357, -5.685, 15.833], [-11.695, -10.821, 15.885], [-5.169, -12.17, 15.974], [-9.475, -4.343, 16.011], [-5.178, -1.749, 15.997], [-5.107, -6.971, 16.075], [-9.427, -9.542, 16.109], [-5.213, -9.563, 17.535], [-9.517, -6.947, 17.551], [-5.201, -4.352, 17.412], [-0.89, -1.77, 17.452], [-9.517, -12.158, 17.45], [-6.72, -1.746, 18.077], [-6.695, -12.16, 18.084], [-11.018, -9.577, 18.165], [-6.689, -6.963, 18.134], [-2.365, -4.365, 18.11], [-12.41, -12.153, 18.714], [-8.096, -9.562, 18.742], [-3.769, -6.956, 18.724], [-8.087, -4.356, 18.698], [-3.783, -1.782, 18.683], [-5.952, -3.085, 20.236], [-1.62, -0.503, 20.277], [-10.251, -10.867, 20.344], [-5.933, -8.278, 20.331], [-10.254, -5.676, 20.328], [-5.938, -0.463, 20.316], [-5.938, -10.843, 20.297], [-10.265, -8.243, 20.338], [-5.94, -5.652, 20.303], [-1.61, -3.056, 20.29], [-8.074, -1.768, 20.61], [-8.069, -12.148, 20.599], [-3.758, -9.568, 20.629], [-8.076, -6.975, 20.571], [-3.761, -4.359, 20.522], [-12.443, -12.138, 22.091], [-8.121, -9.566, 22.106], [-3.8, -6.965, 22.064], [-8.109, -4.366, 22.07], [-3.812, -1.771, 22.036], [-5.299, -4.346, 22.619], [-1.0, -1.774, 22.696], [-9.577, -12.115, 22.756], [-5.322, -9.582, 22.71], [-9.594, -7.0, 22.71], [-6.704, -1.743, 23.28], [-6.695, -12.164, 23.321], [-10.992, -9.561, 23.31], [-6.703, -6.97, 23.239], [-2.358, -4.379, 23.225]]}, "structure_relaxed_in_r2scan": {"lattice_angstrom": [[-8.638, 0.0, 0.0], [-4.319, -12.957, 0.0], [5.293, 3.319, 42.456]], "species": ["Ir", "Ir", "Ir", "Ir", "Ir", "Ir", "Ir", "Ir", "Ir", "Ir", "Ir", "Ir", "Ir", "Ir", "Ir", "Y", "Y", "Y", "Y", "Y", "Ir", "Ir", "Ir", "Ir", "Ir", "Y", "Y", "Y", "Y", "As", "As", "As", "As", "Y", "As", "As", "In", "In", "In", "In", "In", "In", "As", "As", "As", "As", "As", "As", "In", "In", "In", "In", "In", "In", "As", "As", "As", "As", "As", "As", "In", "In", "In", "In", "In", "In", "As", "As", "As", "As", "As", "As", "In", "In", "In", "In", "In", "In", "As", "As", "As", "As", "As", "As", "In", "In", "In", "In", "In", "In", "As", "As", "As", "As", "As", "As", "In", "In", "In", "In", "In", "In", "As", "As", "As", "As", "As", "As", "In", "In", "In", "In", "In", "In", "As", "As", "As", "As", "As", "As", "In", "In", "In", "In", "In", "Y", "As", "As", "As", "As", "Y", "As", "As", "Y", "Y", "Y", "Ir", "Ir", "Ir", "Ir", "Ir", "Y", "Y", "Y", "Y", "Y", "Ir", "Ir", "Ir", "Ir", "Ir", "Ir", "Ir", "Ir", "Ir", "Ir", "Ir", "Ir", "Ir", "Ir", "Ir", "Y", "Y", "Y", "Y", "Y", "Ir", "Ir", "Ir", "Ir", "Ir", "Y", "Y", "Y", "Y", "Y", "Ir", "Ir", "Ir", "Ir", "Ir", "Ir", "Ir", "Ir", "Ir", "Ir", "Ir", "Ir", "Ir", "Ir", "Ir", "Y", "Y", "Y", "Y", "Y", "Ir", "Ir", "Ir", "Ir", "Ir", "Y", "Y", "Y", "Y", "Y"], "cartesian_positions_angstrom": [[-9.814, -6.331, -17.696], [-9.842, -9.018, -17.66], [-5.53, -1.249, -17.572], [-9.81, -11.56, -17.596], [-5.535, -6.426, -17.608], [-5.501, -3.813, -17.554], [-5.517, -8.956, -17.639], [-5.454, -11.569, -17.483], [-9.803, -3.796, -17.459], [-1.123, -1.169, -17.444], [-3.322, -7.655, -17.352], [-3.334, -2.498, -17.324], [-7.629, -10.292, -17.242], [-7.623, -5.126, -17.109], [-11.896, -12.813, -17.01], [-11.999, -10.146, -15.876], [-7.724, -12.843, -15.833], [-7.693, -2.465, -15.806], [-8.009, -7.665, -15.865], [-3.308, -5.29, -15.816], [-4.982, -7.668, -15.29], [-4.919, -2.568, -15.242], [-9.274, -10.309, -15.212], [-9.246, -5.043, -15.073], [-4.905, -12.758, -14.963], [-2.035, -2.524, -14.694], [-6.345, -10.106, -14.638], [-6.306, -5.108, -14.501], [-10.675, -12.77, -14.114], [-8.59, -1.578, -13.095], [-8.501, -6.672, -13.164], [-4.114, -10.945, -13.071], [-4.3, -6.771, -13.112], [-10.642, -8.573, -13.115], [-4.423, -1.788, -13.027], [-8.738, -10.942, -12.907], [-2.075, -5.094, -12.708], [-6.527, -2.149, -11.433], [-6.384, -10.809, -11.434], [-2.146, -1.969, -11.412], [-6.412, -6.557, -11.435], [-10.802, -10.981, -11.018], [-10.826, -8.503, -10.117], [-2.146, -4.296, -10.122], [-6.502, -4.347, -9.978], [-6.474, -8.663, -9.897], [-6.481, -12.866, -9.826], [-6.484, -0.186, -9.666], [-4.28, -4.336, -8.51], [-8.733, -8.648, -8.492], [-8.691, -4.37, -8.474], [-4.25, -8.615, -8.456], [-8.599, -12.962, -8.251], [-4.37, -12.969, -8.248], [-8.649, -6.508, -6.907], [-8.654, -2.239, -6.864], [-4.31, -6.463, -6.907], [-4.301, -2.232, -6.869], [-8.642, -10.746, -6.858], [-4.315, -10.745, -6.858], [-6.478, -10.797, -5.344], [-6.478, -6.478, -5.344], [-10.797, -10.797, -5.344], [-2.16, -6.478, -5.344], [-2.16, -2.16, -5.344], [-6.478, -2.16, -5.344], [-6.478, -8.638, -3.818], [-6.478, -4.319, -3.818], [-10.797, -8.638, -3.818], [-2.16, -4.319, -3.818], [-2.16, 0.0, -3.818], [-6.478, 0.0, -3.818], [0.0, 0.0, -2.29], [-4.319, -8.638, -2.29], [-4.319, 0.0, -2.29], [-8.638, -8.638, -2.29], [-8.638, -4.319, -2.29], [-4.319, -4.319, -2.29], [-4.319, -10.797, -0.764], [-4.319, -6.478, -0.764], [-8.638, -10.797, -0.764], [-8.638, -6.478, -0.764], [-8.638, -2.16, -0.764], [-4.319, -2.16, -0.764], [-6.478, -2.16, 0.764], [-10.797, -10.797, 0.764], [-2.16, -2.16, 0.764], [-6.478, -10.797, 0.764], [-6.478, -6.478, 0.764], [-10.797, -6.478, 0.764], [-6.478, 0.0, 2.29], [-10.797, -8.638, 2.29], [-2.16, 0.0, 2.29], [-6.478, -8.638, 2.29], [-6.478, -4.319, 2.29], [-2.16, -4.319, 2.29], [-4.319, -4.319, 3.818], [-4.319, 0.0, 3.818], [-8.638, -4.319, 3.818], [0.0, 0.0, 3.818], [-4.319, -8.638, 3.818], [-8.638, -8.638, 3.818], [-4.319, -2.16, 5.344], [-8.638, -10.797, 5.344], [-8.638, -2.16, 5.344], [-4.319, -10.797, 5.344], [-4.319, -6.478, 5.344], [-8.638, -6.478, 5.344], [-2.163, -6.573, 6.847], [-2.147, -2.039, 6.914], [-6.483, -6.528, 6.814], [-6.487, -2.056, 6.886], [-10.795, -10.769, 6.92], [-6.464, -10.875, 6.914], [-2.279, -4.345, 8.219], [-6.503, -4.327, 8.265], [-6.819, -8.647, 8.338], [-10.506, -8.628, 8.502], [-10.839, -12.901, 8.533], [-6.138, -12.935, 8.612], [-4.377, -8.571, 9.183], [-8.72, -4.505, 9.619], [-8.507, -12.866, 9.773], [-4.406, -4.391, 9.813], [-12.585, -12.895, 10.662], [-7.008, -8.451, 11.237], [-4.27, -2.16, 11.292], [-4.593, -6.619, 11.35], [-8.939, -10.68, 11.426], [-4.626, -10.303, 11.494], [-10.869, -8.583, 11.528], [-8.909, -2.775, 11.561], [-8.747, -6.208, 11.635], [-2.388, -4.515, 12.468], [-6.693, -12.094, 12.781], [-6.674, -1.787, 12.92], [-12.56, -12.122, 13.389], [-8.246, -4.411, 13.508], [-3.625, -6.979, 13.573], [-8.082, -9.59, 13.566], [-3.896, -1.839, 13.616], [-5.444, -4.799, 13.973], [-9.702, -11.879, 14.048], [-5.078, -9.378, 14.157], [-9.386, -7.09, 14.227], [-0.995, -1.831, 14.184], [-7.366, -0.515, 15.526], [-7.337, -3.064, 15.597], [-3.071, -0.447, 15.673], [-2.996, -5.635, 15.695], [-7.296, -10.879, 15.66], [-3.096, -3.136, 15.72], [-7.309, -8.274, 15.813], [-2.972, -8.257, 15.856], [-7.384, -5.708, 15.783], [-11.714, -10.812, 15.706], [-5.151, -12.17, 16.019], [-9.477, -4.343, 16.051], [-5.189, -1.762, 15.977], [-5.126, -6.957, 16.087], [-9.445, -9.598, 16.109], [-5.201, -9.58, 17.504], [-9.518, -6.963, 17.53], [-5.223, -4.361, 17.408], [-0.862, -1.78, 17.461], [-9.536, -12.171, 17.43], [-6.712, -1.76, 18.089], [-6.706, -12.166, 18.096], [-11.023, -9.607, 18.158], [-6.692, -6.967, 18.146], [-2.387, -4.367, 18.123], [-12.413, -12.158, 18.724], [-8.089, -9.584, 18.748], [-3.78, -6.954, 18.736], [-8.09, -4.37, 18.703], [-3.785, -1.786, 18.687], [-5.957, -3.103, 20.239], [-1.62, -0.514, 20.263], [-10.25, -10.889, 20.331], [-5.928, -8.284, 20.312], [-10.26, -5.692, 20.299], [-5.932, -0.466, 20.301], [-5.926, -10.837, 20.28], [-10.259, -8.25, 20.277], [-5.945, -5.651, 20.305], [-1.61, -3.052, 20.255], [-8.066, -1.765, 20.643], [-8.052, -12.15, 20.648], [-3.742, -9.57, 20.671], [-8.073, -6.984, 20.624], [-3.752, -4.36, 20.593], [-12.432, -12.145, 22.075], [-8.103, -9.572, 22.086], [-3.785, -6.973, 22.053], [-8.116, -4.368, 22.041], [-3.802, -1.773, 22.036], [-5.3, -4.356, 22.652], [-0.999, -1.77, 22.705], [-9.579, -12.129, 22.764], [-5.316, -9.578, 22.733], [-9.6, -7.006, 22.707], [-6.686, -1.748, 23.306], [-6.69, -12.171, 23.339], [-10.966, -9.566, 23.335], [-6.681, -6.969, 23.268], [-2.367, -4.373, 23.249]]}}], "notes_on_the_results": {"notes": ["in cells 1 and 2 the two interfaces together are rich in the semiconductor's anions, as the search could choose among a face's endings and add atoms; a real contact with fewer to draw on could have another barrier", "at electron barriers under 0.11 eV the Fermi level is inside r²SCAN's own conduction band, whose electrons may hold the barrier up", "in 1 of its 2 cells the two crystals have mixed, so the interface isn't abrupt: the barrier there is that of the mixed layer found, and not of the contact's own crystal and face, and the interface energy includes the heat of that reaction, as far as this thin cell and short search let it go", "the search could add or remove atoms at the chemical potentials given, as if from a reservoir, and the interface energy includes what that gained; had the two crystals been their only source, with pure elements left over, the same cells would give 1.13 J/m², or less if those elements reacted in turn"]}, "run_times": ["structure search with the learned potential PET-MAD, 2 runs (185 to 206 atoms): 1,018 to 1,257 s each on 16 vCPUs (AMD EPYC).", "r²SCAN relaxation in our DFT code, 2 runs (185 to 206 atoms): 656 to 917 s each on 60 vCPUs (AMD EPYC, Intel Xeon).", "r²SCAN single point in our DFT code (185 atoms): 1,016 s on 60 vCPUs (Intel Xeon).", "r²SCAN single point in our DFT code (206 atoms): 221 s on 60 vCPUs (AMD EPYC)."]}